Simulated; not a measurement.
{"formula": "Zn2SeS", "space_group": "P3m1", "property": "point defect", "of": {"defect": "N on S's site"}, "method": {"name": "r²SCAN supercell at one k-point, searched from several starting structures in PBEsol, corrected for its size, and set against HSE06's band edges", "program": "VASP 6.6.1, with our DFT code for the band edges and the permittivity, and pydefect 0.10.1 for the correction", "known_error": "Twenty-four acceptors' levels were 0.26 eV from measured ones on average, and mostly too deep; formation energies were 0.5 eV off for Schottky and Frenkel pairs, nearly all in halides, and a like calculation of neutral oxygen vacancies was 0.8 eV off."}, "notes": ["Charges from +1 to −1 were calculated, in a supercell of 48 atoms whose images lie 10.1 Å apart. There, at one mean-value k-point, away from Γ, VASP relaxed eight defect structures with PBEsol, and then, with r²SCAN, the best at each charge that the defect held. A relaxation stops, often at its first step in the second functional, once it is predicted to gain under 4 meV more in the first or 8 meV in the second, and that gain is counted. One that runs out of steps may have up to 50 meV left. The size correction (after Kumagai and Oba) uses a static permittivity of 8.7 to 9.2 by axis.", "N₂ is taken as no richer than at 1000 K and 1 bar, and all else is at 0 K.", "The remaining notes are on the crystal's structure and ground state.", "The gap in r²SCAN is typically 20 to 30% too narrow, by our tests."], "caution": "Some of these results are doubtful; see the notes after them.", "structure": {"cell": {"a": 3.903, "c": 6.411}, "sites": [["Zn", "1a", 0, 0, 0], ["Zn", "1b", "1/3", "2/3", 0.4775], ["Se", "1a", 0, 0, 0.6166], ["S", "1b", "1/3", "2/3", 0.1136]], "relaxed_in": "r²SCAN", "starting_structure": "a calculated one from the Open Quantum Materials Database"}, "values": {"host_band_gap_eV": 2.66, "stable_charges": [0, -1], "transition_levels": [{"charges": "0/-1", "above_valence_band_eV": 0.13, "below_conduction_band_eV": 2.53, "kind": "shallow acceptor"}], "formation_energy_with_fermi_level_at_valence_band_top_eV": {"+1": 3.17, "0": 2.74, "-1": 2.87}, "formation_energy_with_fermi_level_in_mid_gap_eV": 1.54, "growth_for_these_energies": {"favours_the_defect": "most", "chemical_potentials_from_elements_at_0_K_eV": {"N": -1.03, "S": -1.96}, "in_equilibrium_with": ["the phases into which the crystal would decompose, in its place", "N₂ gas at 1000 K and 1 bar", "elemental Zn", "solid ZnSe from the Materials Project"]}}, "ground_state": {"method": "r²SCAN", "program": "our DFT code", "energy_above_hull_meV_per_atom": 16, "magnetic_order": "none"}, "notes_on_the_results": {"notes": ["Aligned by the mean electrostatic potential, HSE06's valence-band top lies 0.36 eV below r²SCAN's, and its conduction-band bottom 0.21 eV above r²SCAN's, whose gap is 2.09 eV with the supercell's settings. Unless it is said below, a deep level stays put while those edges move, so its depth changes by that edge's shift.", "The level (0/−1) is shallow: no deeper state of its hole was found by a search that began in PBEsol, and a hydrogen-like model with a calculated band mass of 0.75 free-electron masses binds it by roughly 0.13 eV. No positive state was found to be stable in the gap (though the crossing (+1/−1) lies only 0.15 eV inside the valence band).", "At a charge of −1, it has 4 Zn at 1.97 Å, where S had 4 Zn at 2.33 to 2.37 Å.", "At a charge of +1 it or the atoms near it can rearrange, but the best such structure that was found misses being stable by 0.43 eV where it comes nearest: it has 1 S at 1.82 Å and 3 Zn at 2.03 Å, where S had 4 Zn at 2.33 to 2.37 Å (of which 1 Zn is now 4.23 Å away), and lies 1.2 Å off the site, and one S atom has moved 1.1 Å towards the defect's site.", "These energies put the crystal 16 meV per atom above its competing phases of other formulas, which is within the functional's error, so it is taken as level with them, which narrows the chemical potentials' range or fixes them.", "Only the nearest neighbours are listed, so longer bonds may be left out. HSE06 often makes so wide a gap too narrow, by a few tenths of an eV or, in the widest, by over 2 eV, so levels may lie further from one edge or both than is given, and one just inside the true gap may be missed. The edges' error also passes into the formation energies of charged states, and of those with a shallow or localised carrier.", "The remaining notes are on the crystal's structure and ground state.", "Another structure of this formula, one from the Materials Project in space group P-4m2, lies 6 meV per atom below the crystal."]}, "run_times": {"this_property": ["Our DFT code, r²SCAN single point (4 atoms, 144 k-points): 4 s on 4 vCPUs (AMD EPYC).", "Our DFT code, HSE06 single point (4 atoms, 144 k-points): 11 s on 16 vCPUs (AMD EPYC).", "Our DFT code, r²SCAN single point with band energies (4 atoms, 288 k-points, bands at 4 k-points): 7 s on 4 vCPUs (AMD EPYC).", "Our DFT code, r²SCAN DFPT Γ-point phonons, permittivity and Born charges with their ground state (4 atoms, 240 k-points, further k-points of its own for the field's response): 36 s on 4 vCPUs (AMD EPYC).", "pydefect, finite-size charge corrections, 7 runs: 2 to 3 s each on 4 vCPUs (AMD EPYC), summing to 19 s.", "Its runs, timed or not, include those on the perfect crystal, and any on an element, but not those behind its hull of competing phases."]}}